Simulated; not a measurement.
{"formula": "La4ScMg3", "space_group": "P4/mmm", "property": "relaxed structure and formation energy", "method": {"name": "r²SCAN", "program": "dft", "known_error": "On alloys and other crystals with few anions or none in our tests, it missed measured formation enthalpies by 0.05 eV per atom and volumes by 1.5% on average. Its competing phases and elements may have used any of our builds. Put on one zero, their energies agreed within 0.13 meV per atom in nine of ten, but about one magnetic run in fifty ended in another state."}, "notes": ["A learned potential took the relaxation's first steps, and DFT finished it. No distortion of lower symmetry was looked for, except any that an order of spins or orbitals brings, so the crystal may be unstable against one.", "The hull is built from a list of measured and predicted phases of these elements, in the same method. Most of those were relaxed by a learned potential and then loosely by DFT, which in a few left the potential's cell as it was.", "In our tests the cohesive energies of 22 transition metals missed by 0.4 eV per atom on average, and a compound carries its elements' errors in proportion.", "The states at the Fermi level are averaged over about 0.1 eV.", "A label such as La1 counts that element's sites, in the structure's order.", "The formation energy is relative to double hcp La, hcp Sc (ferromagnetic in r²SCAN, unlike the real metal; the moments lower that metal by about 40 meV per Sc atom) and hcp Mg.", "Our list of phases has no other structure of this formula, so none was compared."], "values": {"formation_energy_eV_per_atom": -0.064, "energy_above_hull_meV_per_atom": 33, "cohesive_energy_eV_per_atom": 3.17, "band_gap_eV": 0.0, "states_at_fermi_level_per_eV_per_atom": 1.06, "unenhanced_sommerfeld_coefficient_mJ_per_K2_per_mol_of_atoms": 2.5, "density_g_per_cm3": 4.44, "volume_Å3_per_atom": 31.5, "magnetic_order": "none", "dimensions_of_bonding": 3, "is_polar": false, "nearest_neighbours_Å": {"La–Mg": 3.42, "La–Sc": 3.47}, "neighbours": {"La1": "4 Mg at 3.42 Å, 4 Sc at 3.47 Å and 6 La (4 at 3.95, 1 at 3.99 and 1 at 4.10 Å)", "La2": "8 Mg at 3.45 Å and 6 La (4 at 3.95, 1 at 3.99 and 1 at 4.04 Å)", "Sc": "8 La at 3.47 Å and 4 Sc at 3.95 Å", "Mg1": "8 La at 3.45 Å", "Mg2": "8 La (4 at 3.42 and 4 at 3.45 Å)"}, "shortest_distances_of_other_pairs_Å": {"Mg–Mg": 3.95}, "lowest_mixture_of_other_formulas": [{"formula": "LaMg", "space_group": "Pm-3m", "share_of_atoms": 0.667, "formation_energy_eV_per_atom": -0.125, "structure_is_from": "the Materials Project"}, {"formula": "La4Mg", "space_group": "I4/mmm", "share_of_atoms": 0.208, "formation_energy_eV_per_atom": -0.065, "structure_is_from": "the Materials Project"}, {"formula": "Sc", "share_of_atoms": 0.125}], "energy_above_that_mixture_meV_per_atom": 33}, "structure": {"cell": {"a": 3.954, "c": 16.114}, "sites": [["La", "2g", 0, 0, 0.1272], ["La", "2g", 0, 0, 0.3746], ["Sc", "1c", 0.5, 0.5, 0], ["Mg", "1d", 0.5, 0.5, 0.5], ["Mg", "2h", 0.5, 0.5, 0.2491]], "relaxed_in": "r²SCAN", "before_relaxation": {"source": "a calculated one from the Alexandria database", "space_group": "P4/mmm", "cell": {"a": 3.928, "c": 16.15}, "sites": [["La", "2g", 0, 0, 0.1279], ["La", "2g", 0, 0, 0.376], ["Sc", "1c", 0.5, 0.5, 0], ["Mg", "1d", 0.5, 0.5, 0.5], ["Mg", "2h", 0.5, 0.5, 0.2506]]}}, "notes_on_the_results": {"notes": ["No lower state came from starting with parallel or opposed spins. The first, coarse run had moments, which died in the relaxation."]}, "run_times": {"relaxation_and_ground_state": ["The learned potential PET-MAD, first guess at the structure, which DFT may not use (8 atoms): 22 s on 4 vCPUs (AMD EPYC).", "r²SCAN single point, 11 runs (8 atoms): from 10 s (243 k-points, light settings) to 51 s (243 k-points, spin-polarised, light settings) on 4 vCPUs (AMD EPYC), summing to 4.0 min.", "r²SCAN single point, 6 runs (16 atoms, spin-polarised, light settings): from 10 s (100 k-points) to 16 s (128 k-points) on 16 vCPUs (AMD EPYC), summing to 80 s.", "r²SCAN relaxation, 2 runs (8 atoms, 196 k-points, spin-polarised, 4 steps): 17 to 29 s each on 16 vCPUs (AMD EPYC).", "r²SCAN single point with band energies (8 atoms, 196 k-points, bands at 111 k-points): 9 s on 16 vCPUs (AMD EPYC).", "Together these used 54 vCPU-minutes."]}}